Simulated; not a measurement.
{"formula": "NaLiScF5", "space_group": "C2/c", "property": "electric field gradients and quadrupole couplings", "method": {"name": "r²SCAN", "program": "dft", "known_error": "In our tests on 74 crystals, 83 quadrupole couplings of various elements lay typically 10% from the measured ones, and within 25% four times in five, though small ones can be far off."}, "notes": ["The gradients are for atoms at rest. Vzz is the tensor's principal value of largest size. A coupling is the size of eQVzz/h, for the isotope's tabulated quadrupole moment Q (Stone, IAEA, INDC(NDS)-0833, 2021). A site's number counts its element's sites in the structure's order.", "The remaining notes are on the crystal's structure and ground state.", "The gap of a halide in r²SCAN is typically 25 to 35% too narrow, by our tests."], "caution": "Some of these results are doubtful; see the notes after them.", "structure": {"cell": {"a": 6.59, "b": 9.185, "c": 7.523, "beta": 112.89}, "sites": [["Na", "4e", 0, 0.3483, 0.25], ["Li", "4e", 0, 0.6864, 0.25], ["Sc", "4a", 0, 0, 0], ["F", "4e", 0, 0.089, 0.25], ["F", "8f", 0.1231, 0.1899, 0.6278], ["F", "8f", 0.1869, 0.4401, 0.9273]], "relaxed_in": "r²SCAN", "starting_structure": "a calculated one from the Alexandria database"}, "values": {"sites": {"Na": {"Vzz_1e21_V_per_m2": 1.53, "asymmetry": 0.49, "Vzz_axis": "at 82° to its shortest bond (to F)", "isotope": "23Na", "quadrupole_coupling_size_MHz": 3.85, "highest_NQR_line_MHz": 2.0}, "Li": {"Vzz_1e21_V_per_m2": 0.056, "asymmetry": 0.36, "isotope": "7Li", "quadrupole_coupling_size_MHz": 0.054, "highest_NQR_line_MHz": 0.028}, "Sc": {"Vzz_1e21_V_per_m2": 3.1, "asymmetry": 0.82, "isotope": "45Sc", "quadrupole_coupling_size_MHz": 16.5, "highest_NQR_line_MHz": 3.27}, "F1": {"Vzz_1e21_V_per_m2": 3.98, "asymmetry": 0.91}, "F2": {"Vzz_1e21_V_per_m2": 2.05, "asymmetry": 0.28}, "F3": {"Vzz_1e21_V_per_m2": 2.09, "asymmetry": 0.11}}}, "ground_state": {"method": "r²SCAN", "program": "dft", "energy_above_hull_meV_per_atom": 26, "magnetic_order": "none"}, "notes_on_the_results": {"notes": ["Where the asymmetry is near 1, Vzz's sign and axis say little."]}, "run_times": {"this_property": ["r²SCAN single point with electric field gradients (16 atoms, 192 k-points): 10 s on 16 vCPUs (Intel Xeon)."]}}